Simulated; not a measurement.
{"formula": "AgMg2WO6", "space_group": "P1", "property": "lattice thermal conductivity", "of": {"temperature_K": 300}, "method": {"name": "the phonons' Boltzmann equation with three-phonon, four-phonon and isotope scattering but none by spins, and wave-like tunnelling between branches, on forces from r²SCAN", "program": "The DFT code, phono3py 4.13 and FourPhonon 1.3, with our own scripts for the force constants", "known_error": "In our test of r²SCAN near 300 K on 44 crystals that are bonded in three dimensions, it lay typically 13% above single crystals' measured values and 50% above polycrystals', and one in ten was off by a factor of 2. None of those was a metal or a magnet, or held hydrogen."}, "notes": ["The crystal is taken as perfectly ordered, and any mixing of its elements on one kind of site, as in a solid solution, would usually lower the conductivity, and greatly if their masses differ widely.", "The conductivity is a mean over directions, for the perfect lattice as it is at 0 K, whether or not that survives to this temperature.", "The forces are those of the ferromagnetic state that was calculated, at 0 K. Heat that the spins carry is left out, and so is their scattering of phonons. That scattering would lower the lattice's part, above all where the spins are disordered. In our test at 300 K, MnF₂, MnO and MnTe, and NiO and Fe₂O₃ with a U, came out at 0.7 to 1.4 times their measured conductivities, but Cr₂O₃ at 3.4 times.", "The strongest bonds set the cubic forces' share, which says little of a loosely held atom.", "The carriers' medians are weighted by the heat that each mode carries, and that of the free path needn't be the product of the other two. These medians follow whichever modes still carry the heat, so more scattering can raise them.", "Branches are counted from the lowest at each wavevector.", "The phonons' mesh has 891 wavevectors, and a listed mode's share of the heat is that of all its equivalent wavevectors together. The modes nearest Γ also stand for the longer waves that the mesh misses, so their shares, and those of the lowest frequencies, depend on the mesh.", "Tunnelling between branches is in the conductivity, and is left out of the shares of the heat and of the medians.", "The heat capacity and the diffusivity too are the vibrations' alone.", "Wavevectors q are in the reciprocal axes of the conventional cell.", "The values leave out spin–orbit coupling.", "The remaining notes are on the crystal's structure and ground state.", "r²SCAN can choose the wrong magnetic order, or give one to a crystal that really has none."], "caution": "Some of these results are doubtful; see the notes after them.", "values": {"conductivity_W_per_m_K": 3.7, "conductivity_by_axis_W_per_m_K": {"a": 4.2, "b": 3.5, "c": 4.3}, "principal_conductivities_W_per_m_K": [2.5, 4.1, 4.5], "isotopically_pure_conductivity_W_per_m_K": 3.7, "conductivity_in_100_nm_grains_W_per_m_K": 2.7, "conductivity_by_axis_within_one_100_nm_grain_W_per_m_K": {"a": 3.0, "b": 2.5, "c": 3.0}, "frequency_below_which_heat_is_carried_in_100_nm_grains_cm-1": {"50%": 67, "90%": 210}, "percent_of_heat_by_the_lowest_three_branches_in_100_nm_grains": 80, "lattice_thermal_diffusivity_mm2_per_s": 1.3, "isochoric_heat_capacity_MJ_per_m3_K": 2.81, "heat_carriers": {"median_free_path_nm": 31, "median_speed_km_per_s": 2.9, "median_lifetime_ps": 8.7, "percent_of_heat_capacity_that_carries_half_the_heat": 0.52}, "frequency_below_which_heat_is_carried_cm-1": {"50%": 52, "90%": 129}, "percent_of_heat_by_frequency_cm-1": {"0 to 50": 44, "50 to 100": 41, "100 to 150": 7, "150 to 200": 1, "200 to 250": 2, "250 to 300": 2, "over 300": 4}, "percent_of_heat_by_branch": {"1": 22, "2": 34, "3": 29, "4": 3, "5": 1, "6": 2, "7 to 30": 8}, "modes_that_carry_the_most_heat": [{"branch": 3, "at": "q = (0, 0, 1/9)", "equivalent_wavevectors": 2, "frequency_cm-1": 44, "speed_km_per_s": 5.5, "lifetime_ps": 30, "percent_of_heat": 4.0}, {"branch": 3, "at": "q = (1/11, 1/9, 0)", "equivalent_wavevectors": 2, "frequency_cm-1": 48, "speed_km_per_s": 5.9, "lifetime_ps": 18, "percent_of_heat": 2.8}, {"branch": 3, "at": "q = (1/11, 0, 0)", "equivalent_wavevectors": 2, "frequency_cm-1": 40, "speed_km_per_s": 5.5, "lifetime_ps": 20, "percent_of_heat": 2.5}, {"branch": 1, "at": "q = (1/11, 0, −1/9)", "equivalent_wavevectors": 2, "frequency_cm-1": 28, "speed_km_per_s": 3.3, "lifetime_ps": 52, "percent_of_heat": 2.3}, {"branch": 3, "at": "q = (0, 1/9, 1/9)", "equivalent_wavevectors": 2, "frequency_cm-1": 51, "speed_km_per_s": 5.7, "lifetime_ps": 16, "percent_of_heat": 2.3}, {"branch": 2, "at": "q = (1/11, 1/9, 1/9)", "equivalent_wavevectors": 2, "frequency_cm-1": 30, "speed_km_per_s": 3.3, "lifetime_ps": 48, "percent_of_heat": 2.2}, {"branch": 2, "at": "q = (1/11, 0, −1/9)", "equivalent_wavevectors": 2, "frequency_cm-1": 31, "speed_km_per_s": 3.3, "lifetime_ps": 40, "percent_of_heat": 1.8}, {"branch": 2, "at": "q = (0, 1/9, 0)", "equivalent_wavevectors": 2, "frequency_cm-1": 28, "speed_km_per_s": 3.7, "lifetime_ps": 30, "percent_of_heat": 1.7}], "heat_capacity_weighted_anharmonic_linewidth_percent_of_frequency": 3.2, "cubic_forces_at_classical_thermal_displacements_percent_of_harmonic": 17, "four_phonon_percent_of_heat_carrying_phonons_scattering": 9, "tunnelling_percent_of_conductivity": 10}, "structure": {"cell": {"a": 5.146, "b": 5.293, "c": 5.548, "alpha": 62.98, "beta": 89.65, "gamma": 61.29}, "sites": [["Ag", "1a", 0, 0, 0], ["Mg", "1a", 0.28, 0.4323, 0.8562], ["Mg", "1a", 0.782, 0.4368, 0.3603], ["W", "1a", 0.4881, 0.0266, 0.4669], ["O", "1a", 0.0888, 0.2411, 0.1747], ["O", "1a", 0.2143, 0.2119, 0.6518], ["O", "1a", 0.4325, 0.4494, 0.1929], ["O", "1a", 0.5269, 0.6122, 0.6206], ["O", "1a", 0.664, 0.9146, 0.1799], ["O", "1a", 0.8561, 0.905, 0.6653]], "relaxed_in": "r²SCAN", "starting_structure": "a calculated one from the Materials Project"}, "ground_state": {"method": "r²SCAN", "program": "dft", "energy_above_hull_meV_per_atom": 96, "magnetic_order": "ferromagnetic"}, "notes_on_the_results": {"notes": ["The force constants were fitted to the forces in 296 randomly displaced supercells, without the long-range forces of Born charges, which couldn't be calculated.", "The direction of the lowest principal value lies 11° from the normal to a and c.", "The conductivity would be 10% higher without four-phonon scattering, and 1% lower in the relaxation-time approximation.", "Our own correction for the longest sound waves, which phono3py's mesh samples poorly, gives 15% of the conductivity.", "The grains' walls are taken to scatter every phonon. The conductivity in grains includes 0.36 W/(m K) of tunnelling, which was calculated again with the walls' scattering added to the modes' widths. The values by axis within one grain include tunnelling.", "Tunnelling isn't calculated again for the mean values without four-phonon scattering and with one isotope of each element, but is held at 0.36 W/(m K).", "By the fitted force constants, the lowest optical mode at Γ is 110 cm⁻¹, with 69% of its kinetic energy on Ag, 16% on W and 11% on O; and the lowest mode of the waves that double the cell, at q = (1/2, 1/2, 0), is 67 cm⁻¹, with 60% of its kinetic energy on W, 24% on O and 11% on Mg. A mode can be low because its atoms are heavy, so these shares needn't show which atom is held most loosely.", "A separate calculation of its harmonic spectrum, by frozen waves, found no imaginary mode at its own wavevectors.", "The remaining notes are on the crystal's structure and ground state.", "Learned potentials relaxed some other structures of this formula and put them higher, and DFT didn't calculate them, so one may still be lower.", "Without a U, the gap in r²SCAN of a compound with moments on an open d shell can be several times too narrow."]}, "run_times": {"this_property": ["Drawing of randomly displaced supercells: 2 s on 4 vCPUs (AMD EPYC).", "r²SCAN single point, 300 runs (spin-polarised): from 15 s (30 atoms, 45 k-points) to 3.5 min (50 atoms, 50 k-points) on 16 vCPUs, summing to 5.2 h.", "PBEsol+U single point, 4 runs (10 atoms, spin-polarised): from 12 s (48 k-points, light settings) to 27 s (100 k-points) on 4 vCPUs (Intel Xeon), summing to 67 s.", "PBEsol+U single point, 2 runs (10 atoms, spin-polarised): 25 s (384 k-points) and 38 s (7×7×7 k-mesh) on 16 vCPUs (Intel Xeon).", "PBEsol+U search for the lowest filling of the orbitals, 2 runs (10 atoms, 3×3×3 k-mesh, spin-polarised, light settings): 9 to 13 s each on 4 vCPUs (Intel Xeon).", "PBEsol+U relaxation (10 atoms, 180 k-points, spin-polarised, 8 steps): 54 s on 16 vCPUs (Intel Xeon).", "PBEsol+U single point with band energies, 2 runs (10 atoms, 7×7×7 k-mesh, spin-polarised): 20 s (bands at 22 k-points) and 50 s (bands at 586 k-points) on 16 vCPUs (Intel Xeon).", "phono3py and FourPhonon, phonon Boltzmann transport with three-phonon scattering and randomly sampled four-phonon processes, after a fit of force constants to given forces (10 atoms, 891 three-phonon q-points): 18 min on 16 vCPUs (AMD EPYC).", "Together these used 89 vCPU-hours."]}}